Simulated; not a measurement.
{"property": "capture of carriers at a defect's level", "host": "SiGe, ordered as zinc blende (the real alloy is random)", "formula": "SiGe", "space_group": "F-43m", "defect": "Sb on a site of Si next to a vacancy of Ge", "symbol": "Sb_Si–v_Ge", "level": "(0/-1)", "method": "Every value is calculated by DFT, and not measured, in our plane-wave PAW DFT code. Each is under its method's name: the screened hybrid HSE06; DD-r²SCAN, which is r²SCAN with a share of 1/ε∞ = 0.081 of unscreened exact exchange; the middle-range hybrid HISS; or plain r²SCAN, whose gap is too narrow. The cell has 216 sites, on r²SCAN's lattice, with a shifted 2×2×2 k-mesh and smooth cutoffs centred on 360 eV (HSE06 and HISS) and 390 eV (DD-r²SCAN and r²SCAN). The defect's runs and the band edges take large frozen cores for Ge. Each charge's start came from a search of many sites, shapes and spins in r²SCAN and HSE06, on an earlier build. HSE06 relaxed those starts. To find two states that a downhill path joins, one charge's structure is then given the other charge and relaxed. Each method relaxed both states at those spins, and followed each along the line through the minima, with closed shells kept unpolarised. Lower electronic states were searched for at both minima's structures, and not at the other points. The points take a looser SCF tolerance than the default, which moved a test's energy by under 0.2 meV. Where the carrier leaves its orbital on the defect, the difference of the two curves is extended as a straight line. Levels have Kumagai and Oba's correction (Phys. Rev. B 89, 195205), and count from that method's own band edges. Cross-sections follow Alkauskas, Yan and Van de Walle (Phys. Rev. B 90, 075202), on each method's anharmonic curves. All take HSE06's electron–phonon coupling with the bands within 26 meV of the edge, uncorrected for the cell's charge, and a point charge's Sommerfeld factor at HSE06's harmonic mean mass. That analysis is by our own code. There is no spin–orbit coupling, dispersion term, vibrational entropy or narrowing of the gap by vibrations.", "lab_check": {"result": "This kind missed most of the marks that were set before it was compared with measurements. Only its levels passed. The figures are HSE06's, mostly for Si, Ge and GaN, and no gate oxide or silicon nitride was checked.", "levels": "Passed in HSE06 and DD-r²SCAN, and missed in the other two. 55 of 57 were found, and missed by 0.13 eV on average (10% of the gap), and by up to 0.67. DD-r²SCAN's missed by 0.13, HISS's by 0.18 and r²SCAN's by 0.28. Differences within a host missed by 0.14 eV, which is 90% of their mean size, though those over 0.2 eV had the right sign in 93% of pairs. The only three in oxides (Ga₂O₃ and ZnO) were all about 0.4 eV too shallow (34 to 71% of their depth). HSE06's gaps of GaN and AlN are 8% too narrow, and the other hybrids' 5 to 16% too wide. Oxides' gaps may be further off.", "relaxation_energies": "Missed. 20 were too large by 0.17 eV on average (53% of the measured mean), as an offset and not a factor, and the other hybrids' were larger still. In GaN about 0.07 eV of that comes from how the measured ones are defined. Changes within a host were good to 28%, and those over 0.1 eV had the right sign in 96% of pairs. Ten phonon energies were 37% too low, largely as they leave out the ions beyond the cell.", "light": "Missed. All 16 energies were too low, by 0.45 eV on average (17%; DD-r²SCAN's missed by 12% and HISS's by 11%) and by up to 1.3 in ZnO, though changes over 0.2 eV within a host all had the right sign. Ten widths in GaN were within 11% on average, but their order was unreliable.", "cross_sections": "Missed badly. 30 of 44 got a value. The 16 that release under three times their relaxation energy were off by a median factor of 10, and by up to 10⁵. The other 14 were off by a median factor of about 6,000, and by up to 10¹⁰ or more, nearly all too low, as were all 7 at attractive centres.", "barriers": "Missed. The cross-sections' own had a value for only 11, which missed by 0.02 eV on average, or as much as their size. Of the 16 classical barriers on the curves, 8 were under 0.1 eV, and the rest were 0.12 to 2.3 eV. So a high barrier or a small cross-section here doesn't show that the real capture is slow."}, "known_error": "A random sample, of 69 levels of 25 defects, was repeated in HSE06 in a cell about twice as large, at one k-point. In gaps over 2 eV the levels moved by 0.3% of the gap on average, the relaxation energies by 1.5% of their mean and the barriers by 5% of theirs. In narrower gaps those were 1.3%, 7% and 27%, the last mostly in a few cases. Cross-sections typically moved under twofold, but at worst by over 10⁵ (in Ge). By the later, fuller set of those repeats, about one in nine distances between the minima, and one in seven Huang–Rhys factors, moved by 10% or more. Searching 26 crossings in all coordinates changed their barriers by about 20% of their mean, and lowered 5 by over 0.1 eV. In a small cell, VASP's HSE06 repeated 172 sums of the two relaxation energies to 0.3% of their mean in the wider gaps, and to 0.5% in the narrower. In one more it ended in another electronic state, and was 55% higher. A barrier that rests on an extended curve is rough. Searching 61 defects again, with three times the random moves, found a lower state at 7 of their 183 stable charges (4%).", "definitions": "Q is the mass-weighted distance along the straight line from the higher charge's minimum (x = 0) to the lower's (x = 1). A charge's relaxation energy is its energy at the other's structure above its own minimum. Its phonon energy is from the cell's curvature along Q about that minimum, and its Huang–Rhys factor counts the phonons in its relaxation. A barrier on the curves is the least classical energy at which the two states meet, with the carrier at its band's edge. Tunnelling or a crossing off the line can make a real activation energy far lower, and a repulsive centre's field adds to it. Marcus's is (released − λ)²/4λ, for the mean relaxation energy λ, where the two are within twofold. A capture is inverted if it releases more than the final charge's relaxation energy. Light's energies are vertical ones, between the level and that band's edge. They're given where they lie in the gap and both charges keep the carrier on the defect, and don't show that it glows. A width is at half height, for a Gaussian. It takes one vibration along the line for all those in the cell, and so is narrower than they would give wherever soft and stiff ones both take part. A cross-section is for direct capture by many phonons alone, into one final structure, and is the coefficient over √(3kT/m), with the density-of-states mass. It leaves out capture through excited or hydrogen-like states, other vibrations, Auger capture and light, so a real one can be far larger. The carrier is taken to be in its band, though many oxides trap holes by themselves. A host's atom between the sites, with an empty site beside it, has sometimes just swung aside by about 1 Å, with its bonds whole. A small v is a vacancy.", "notes_with_values_in_HSE06_unless_they_name_another_method": ["Some of these results are doubtful; see the notes after them."], "band_gap_eV": {"HSE06": 1.09, "DD-r²SCAN": 1.1, "HISS": 1.35, "r²SCAN": 0.77}, "level_above_valence_band_eV": {"HSE06": 0.69, "DD-r²SCAN": 0.73, "HISS": 1.12, "r²SCAN": 0.47}, "distance_between_the_minima_u½Å": {"HSE06": 9.4, "DD-r²SCAN": 8.86, "HISS": 9.54, "r²SCAN": 8.82}, "longest_move_of_an_atom_Å": {"HSE06": 0.66, "DD-r²SCAN": 0.64, "HISS": 0.69, "r²SCAN": 0.63}, "states": [{"charge": 0, "net_spin_μB": 1, "structure_in_HSE06": "One Sb lies 0.38 Å from a 4-fold site of Ge, with 3 Si at 2.58 to 2.59 Å. A 4-fold site of Si is empty, 2.02 Å from the Sb.", "relaxation_is_a_rough_one_from_an_extended_curve_in": "r²SCAN", "relaxation_energy_eV": {"HSE06": 0.38, "DD-r²SCAN": 0.4, "HISS": 0.66, "r²SCAN": 0.23}, "phonon_energy_meV": {"HSE06": 9, "DD-r²SCAN": 9, "HISS": 11, "r²SCAN": 9}, "Huang_Rhys_factor": {"HSE06": 40.0, "DD-r²SCAN": 42.0, "HISS": 61.0, "r²SCAN": 26.0}}, {"charge": -1, "net_spin_μB": 0, "structure_in_HSE06": "One Sb lies between the sites, with 3 Si at 2.77 Å and 3 Ge at 2.93 Å. A 4-fold site of Si is empty, 1.36 Å from the Sb. A 4-fold site of Ge is empty, 1.04 Å from the Sb. The two empty sites are 2.40 Å apart.", "relaxation_energy_eV": {"HSE06": 0.12, "DD-r²SCAN": 0.16, "HISS": 0.19, "r²SCAN": 0.03}, "phonon_energy_meV": {"HSE06": 13, "DD-r²SCAN": 13, "HISS": 14, "r²SCAN": 11}, "Huang_Rhys_factor": {"HSE06": 9.4, "DD-r²SCAN": 12.0, "HISS": 14.0, "r²SCAN": 2.3}}], "electron_capture": {"reaction": "Sb_Si–v_Ge(0) + e⁻ → Sb_Si–v_Ge(-1)", "centre": "neutral", "energy_released_eV": {"HSE06": 0.4, "DD-r²SCAN": 0.37, "HISS": 0.24, "r²SCAN": 0.3}, "barrier_rests_on_an_extended_curve_in": "DD-r²SCAN and HISS", "barrier_on_the_curves_eV": {"HSE06": "not found, as the level stops moving", "DD-r²SCAN": 0.04, "HISS": 0.16, "r²SCAN": "not found, as the level stops moving"}, "emitted_light_eV": {"HSE06": 0.28, "DD-r²SCAN": 0.21, "r²SCAN": 0.27}, "absorbed_light_that_frees_the_carrier_eV": {"HSE06": 0.79, "DD-r²SCAN": 0.77, "HISS": 0.89}, "direct_multiphonon_cross_section_at_300_K_cm²": {"DD-r²SCAN": 9.4e-20, "HISS": 6.2e-22}, "its_range_among_the_hybrids_in_decades": 2.2, "in_HSE06": {"coupling_eV_per_u½Å": 0.0, "coupling_taken_at": "Sb_Si–v_Ge(-1)", "Sommerfeld_factor_at_300_K": 1.0}}, "hole_capture": {"reaction": "Sb_Si–v_Ge(-1) + h⁺ → Sb_Si–v_Ge(0)", "centre": "attractive", "energy_released_eV": {"HSE06": 0.69, "DD-r²SCAN": 0.73, "HISS": 1.12, "r²SCAN": 0.47}, "barrier_rests_on_an_extended_curve_in": "HSE06, DD-r²SCAN and r²SCAN", "barrier_on_the_curves_eV": {"HSE06": "0.2 to 1.5, by where the extension begins", "DD-r²SCAN": "0.2 to 0.8, by where the extension begins", "HISS": "not found, as the level stops moving", "r²SCAN": 1.36}, "emitted_light_eV": {"HSE06": 0.31, "DD-r²SCAN": 0.33, "HISS": 0.46}, "its_width_at_0_K_eV": {"HSE06": 0.04, "DD-r²SCAN": 0.06, "HISS": 0.08}, "absorbed_light_that_frees_the_carrier_eV": {"HSE06": 0.81, "DD-r²SCAN": 0.89, "HISS": 1.31, "r²SCAN": 0.5}, "doubts_on_the_cross_section": "An attractive centre often captures much faster through its hydrogen-like states.", "direct_multiphonon_cross_section_at_300_K_cm²": {"r²SCAN": 2.3e-22}, "in_HSE06": {"coupling_eV_per_u½Å": 0.014, "coupling_taken_at": "Sb_Si–v_Ge(0)", "Sommerfeld_factor_at_300_K": 5.4}}, "agreement_between_methods": {"the_level_lies": {"in the gap's upper half": "HSE06, DD-r²SCAN, HISS and r²SCAN"}, "the_electron's_capture_is": {"inverted": "HSE06, DD-r²SCAN, HISS and r²SCAN"}, "the_hole's_capture_is": {"inverted": "HSE06, DD-r²SCAN, HISS and r²SCAN"}, "range_of_λ_among_the_hybrids_as_percent_of_its_mean": 54}, "atoms_in_HSE06": {"orbital_that_takes_the_carrier": "By Löwdin's projections at x = 0.5 and one k-point, which can make like atoms differ, it has 22% on Ge3 (mostly p) and 22% on Ge2 (mostly p), and 16% on the half of the atoms that is furthest from the defect.", "bonds_and_near_distances_that_change_most_Å_from_0_to_-1": ["Ge1–Sb1 3.591 → 2.930", "Ge3–Sb1 3.557 → 2.927", "Ge2–Sb1 3.557 → 2.927", "Si1–Sb1 2.583 → 2.766", "Si3–Sb1 2.594 → 2.766", "Si2–Sb1 2.594 → 2.766"], "columns": "atom | place at x = 0, in Å from the defect's middle | move to x = 1, in Å | moments at x = 0 and 1, in μB", "nearest_atoms": ["Sb1 | -0.59 0.59 0.57 | 0.39 -0.39 -0.36 | 0.05 0.00", "Ge1 | 1.95 -1.95 0.69 | -0.13 0.13 0.19 | -0.30 0.00", "Ge2 | 1.97 0.73 -1.89 | -0.15 0.13 0.09 | 0.38 0.00", "Ge3 | -0.73 -1.97 -1.89 | -0.13 0.15 0.09 | 0.38 0.00", "Si1 | -2.22 2.22 -0.58 | 0.17 -0.17 -0.06 | -0.02 0.00", "Si2 | 0.60 2.21 2.21 | 0.06 -0.15 -0.14 | 0.03 0.00", "Si3 | -2.21 -0.60 2.21 | 0.15 -0.06 -0.14 | 0.03 0.00"]}, "curves_in_HSE06": {"columns": "x | Q in u½Å | the cell's energy in eV above its own minimum, of Sb_Si–v_Ge(0) | of Sb_Si–v_Ge(-1). Brackets mark a point that the curve leaves out, as one charge's electrons are changing their state there or before it, and a dash one that wasn't obtained.", "points": ["-1.52 | -14.28 | 2.575 | –", "-1.11 | -10.43 | 1.390 | –", "-0.74 | -6.94 | 0.609 | (0.890)", "-0.41 | -3.83 | 0.178 | (0.392)", "0.00 | 0.00 | 0.000 | 0.122", "0.17 | 1.57 | 0.024 | 0.116", "0.33 | 3.13 | 0.088 | 0.165", "0.50 | 4.70 | 0.171 | 0.228", "0.67 | 6.27 | 0.254 | 0.165", "0.83 | 7.84 | 0.321 | 0.045", "1.00 | 9.40 | 0.381 | 0.000", "1.30 | 12.21 | (0.639) | 0.183", "1.53 | 14.38 | (1.108) | 0.629", "1.77 | 16.62 | (1.898) | 1.415", "2.01 | 18.94 | (3.068) | 2.593"]}, "repeats": {"HSE06_in_64_sites_at_one_k_point": {"note": "An atom ended 0.3 Å from its start.", "level_above_valence_band_eV": 0.76, "distance_u½Å": 7.79, "relaxation_energies_eV": [0.27, null], "barriers_eV": {"electron": 0.0}}}, "host_crystal": {"primitive_cell_Å": ["2.7734 -2.7734 0.0000", "-2.7734 0.0000 -2.7734", "2.7734 2.7734 0.0000"], "supercell_matrix": [[3, 6, 3], [3, 0, 3], [3, 0, -3]], "nearest_image_Å": 16.6, "means_over_directions_in_HSE06": {"optical_permittivity": 12.37, "static_permittivity": 12.4}, "masses_of_one_band_and_valley_in_HSE06": {"electron": {"density_of_states": 0.33, "harmonic_mean": 0.26}, "hole": {"density_of_states": 0.46, "harmonic_mean": 0.16}}}, "notes_on_the_results": {"notes_with_values_in_HSE06_unless_they_name_another_method": ["The search for starts, in HSE06 or r²SCAN, met a state well under its own lowest Sb_Si–v_Ge(0), at this charge or another, in which the host had rearranged further or another defect had formed. That state wasn't taken as a start.", "Sb_Si–v_Ge(0) has opposed moments, and may be a broken-symmetry stand-in for its true spin state.", "In Sb_Si–v_Ge(0) an atom has taken another's site.", "In Sb_Si–v_Ge(-1), Sb has left its site.", "The search for starts, in HSE06 or r²SCAN, met a state a little under its own lowest Sb_Si–v_Ge(-1), at this charge or another, in which the host had rearranged further or another defect had formed. That state wasn't taken as a start.", "At the other charge's structure Sb_Si–v_Ge(-1) has a lower electronic state than the one whose values are given: by 0.23 eV in HSE06 (net spin 2 μB), 0.26 eV in DD-r²SCAN (net spin 2 μB), 0.39 eV in HISS (net spin 2 μB) and 0.11 eV in r²SCAN (net spin 2 μB).", "In HSE06 and r²SCAN the level stops moving along the line before it reaches the conduction band. An excited state, which an extended curve may follow, or other motions could still take it there, so this doesn't show that electrons are captured slowly.", "In HSE06 a curve has a hump between the minima, so the straight line is a poor path, and its barriers, phonon energies and cross-sections may be far off.", "In DD-r²SCAN, HISS and r²SCAN the curves leave out one or more points at or between the minima, from where the energy or slope breaks from their trend, so barriers beyond that are less sure.", "In DD-r²SCAN and HISS a second electron changes its orbital between the two states, so a real capture probably passes through an excited state.", "In DD-r²SCAN, HISS and r²SCAN an atom moves by over 0.6 Å, so one straight vibration describes the change only roughly.", "In HISS the level stops moving along the line before it reaches the valence band. An excited state, which an extended curve may follow, or other motions could still take it there, so this doesn't show that holes are captured slowly.", "In HISS the carrier moves to other atoms on the way to the valence band, and the curves follow it. Its first orbital might still reach the band."]}, "run_times": ["HSE06 relaxation and search for lower electronic states in our DFT code, 3 runs (215 atoms): 37 to 73 s each on one H200.", "HSE06 in our DFT code: both charges' relaxations, the points of both curves, and the searches for lower electronic states, 2 runs (63 to 215 atoms): 82 to 461 s each on one H200.", "HSE06 relaxation of the perfect supercell, and band edges in the primitive cell, in our DFT code, 2 runs (64 to 216 atoms): 15 to 20 s each on one H200.", "HSE06 electron–phonon couplings with the band edges in our DFT code (215 atoms): 288 s on one H200.", "DD-r²SCAN in our DFT code: both charges' relaxations, the points of both curves, and the searches for lower electronic states (215 atoms): 671 s on one H200.", "DD-r²SCAN relaxation of the perfect supercell, and band edges in the primitive cell, in our DFT code (216 atoms): 28 s on one H200.", "HISS in our DFT code: both charges' relaxations, the points of both curves, and the searches for lower electronic states (215 atoms): 479 s on one H200.", "HISS relaxation of the perfect supercell, and band edges in the primitive cell, in our DFT code (216 atoms): 24 s on one H200.", "r²SCAN in our DFT code: both charges' relaxations, the points of both curves, and the searches for lower electronic states (215 atoms): 3,814 s on 32 vCPUs (AMD EPYC).", "r²SCAN relaxation of the perfect supercell, and band edges in the primitive cell, in our DFT code (216 atoms): 45 s on 32 vCPUs (AMD EPYC)."]}